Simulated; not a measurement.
{"formula": "Sr6GeO8", "space_group": "Fm-3m", "property": "lattice thermal conductivity", "of": {"temperature_K": 300}, "method": {"name": "the phonons' Boltzmann equation with three-phonon, four-phonon and isotope scattering, and wave-like tunnelling between branches, on forces from r²SCAN", "program": "The DFT code, phono3py 4.13 and FourPhonon 1.3, with our own scripts for the force constants", "known_error": "In our test of r²SCAN near 300 K on 7 crystals with such strongly damped phonons, it was typically a factor of 1.4 from the measured value, and mostly too low."}, "notes": ["The crystal is taken as perfectly ordered, and any mixing of its elements on one kind of site, as in a solid solution, would usually lower the conductivity, and greatly if their masses differ widely.", "The conductivity is a mean over directions, for the perfect lattice as it is at 0 K, whether or not that survives to this temperature.", "The force constants were fitted to the forces in 42 randomly displaced supercells, with Born charges found by perturbation theory with r²SCAN.", "The strongest bonds set the cubic forces' share, which says little of a loosely held atom.", "The carriers' medians are weighted by the heat that each mode carries, and that of the free path needn't be the product of the other two. These medians follow whichever modes still carry the heat, so more scattering can raise them.", "Branches are counted from the lowest at each wavevector.", "The phonons' mesh has 729 wavevectors, and a listed mode's share of the heat is that of all its equivalent wavevectors together. The modes nearest Γ also stand for the longer waves that the mesh misses, so their shares, and those of the lowest frequencies, depend on the mesh.", "Tunnelling between branches is in the conductivity, and is left out of the shares of the heat and of the medians.", "The grains' walls are taken to scatter every phonon.", "Wavevectors q are in the reciprocal axes of the conventional cell.", "The remaining notes are on the crystal's structure and ground state.", "The gap in r²SCAN is typically 20 to 30% too narrow, by our tests."], "caution": "Some of these results are doubtful; see the notes after them.", "structure": {"cell": {"a": 10.017}, "sites": [["Sr", "24d", 0, 0.25, 0.25], ["Ge", "4a", 0, 0, 0], ["O", "8c", 0.25, 0.25, 0.25], ["O", "24e", 0.1994, 0, 0]], "relaxed_in": "r²SCAN", "starting_structure": "a guess, made by putting other elements into a structure that a learned potential had relaxed, and scaling its cell"}, "values": {"conductivity_W_per_m_K": 4.1, "isotopically_pure_conductivity_W_per_m_K": 4.1, "conductivity_in_100_nm_grains_W_per_m_K": 2.7, "frequency_below_which_heat_is_carried_in_100_nm_grains_cm-1": {"50%": 71, "90%": 213}, "percent_of_heat_by_the_lowest_three_branches_in_100_nm_grains": 60, "lattice_thermal_diffusivity_mm2_per_s": 1.9, "isochoric_heat_capacity_MJ_per_m3_K": 2.14, "heat_carriers": {"median_free_path_nm": 51, "median_speed_km_per_s": 3.2, "median_lifetime_ps": 13, "percent_of_heat_capacity_that_carries_half_the_heat": 0.56}, "frequency_below_which_heat_is_carried_cm-1": {"50%": 52, "90%": 159}, "percent_of_heat_by_frequency_cm-1": {"0 to 25": 22, "25 to 50": 25, "50 to 75": 23, "75 to 100": 12, "100 to 125": 6, "125 to 150": 1, "150 to 175": 3, "175 to 200": 1, "200 to 225": 2, "225 to 250": 1, "over 250": 4}, "percent_of_heat_by_branch": {"1": 30, "2": 23, "3": 20, "4": 4, "5": 2, "6": 6, "7 to 45": 15}, "modes_that_carry_the_most_heat": [{"branch": 3, "at": "q = (1/9, 1/9, 1/9)", "equivalent_wavevectors": 8, "frequency_cm-1": 38, "speed_km_per_s": 5.8, "lifetime_ps": 27, "percent_of_heat": 8.2}, {"branch": 2, "at": "q = (2/9, 0, 0)", "equivalent_wavevectors": 6, "frequency_cm-1": 24, "speed_km_per_s": 3.2, "lifetime_ps": 100, "percent_of_heat": 6.4}, {"branch": 1, "at": "q = (2/9, 0, 0)", "equivalent_wavevectors": 6, "frequency_cm-1": 24, "speed_km_per_s": 3.2, "lifetime_ps": 100, "percent_of_heat": 6.4}, {"branch": 1, "at": "q = (1/9, 1/9, 1/9)", "equivalent_wavevectors": 8, "frequency_cm-1": 23, "speed_km_per_s": 3.4, "lifetime_ps": 43, "percent_of_heat": 4.5}, {"branch": 2, "at": "q = (1/9, 1/9, 1/9)", "equivalent_wavevectors": 8, "frequency_cm-1": 23, "speed_km_per_s": 3.4, "lifetime_ps": 43, "percent_of_heat": 4.5}, {"branch": 1, "at": "q = (2/9, 2/9, 0)", "equivalent_wavevectors": 12, "frequency_cm-1": 35, "speed_km_per_s": 3.2, "lifetime_ps": 35, "percent_of_heat": 3.8}, {"branch": 1, "at": "q = (4/9, 2/9, 0)", "equivalent_wavevectors": 24, "frequency_cm-1": 53, "speed_km_per_s": 2.9, "lifetime_ps": 25, "percent_of_heat": 3.4}, {"branch": 2, "at": "q = (1/3, 1/9, 1/9)", "equivalent_wavevectors": 24, "frequency_cm-1": 42, "speed_km_per_s": 3.3, "lifetime_ps": 16, "percent_of_heat": 3.3}], "heat_capacity_weighted_anharmonic_linewidth_percent_of_frequency": 4.8, "cubic_forces_at_classical_thermal_displacements_percent_of_harmonic": 17, "four_phonon_percent_of_heat_carrying_phonons_scattering": 6, "tunnelling_percent_of_conductivity": 10}, "ground_state": {"method": "r²SCAN", "program": "dft", "energy_above_hull_meV_per_atom": 143, "magnetic_order": "none"}, "notes_on_the_results": {"notes": ["The conductivity would be 6% higher without four-phonon scattering, and unchanged in the relaxation-time approximation.", "Our own correction for the longest sound waves, which phono3py's mesh samples poorly, gives 14% of the conductivity.", "Tunnelling isn't calculated again for the mean values without four-phonon scattering, with one isotope of each element and in grains, but is held at 0.39 W/(m K).", "By the fitted force constants, the lowest optical mode at Γ is 73 cm⁻¹, with 100% of its kinetic energy on Sr; and the lowest mode of the waves that double the cell, at L, is 72 cm⁻¹, moving the atoms mostly across the wavevector, with 85% of its kinetic energy on Sr.", "At 300 K its phonons are strongly damped. Heat then also shifts their frequencies, which is left out, and can change the value by a third or more.", "A separate calculation of its harmonic spectrum, by frozen waves, found no imaginary mode at its own wavevectors."]}, "run_times": {"this_property": ["Drawing of randomly displaced supercells: 1 s on 4 vCPUs (Intel Xeon).", "r²SCAN single point, 34 runs: from 12 s (60 atoms, 2 k-points) to 30 s (60 atoms, 4 k-points) on 4 vCPUs (AMD EPYC), summing to 11 min.", "r²SCAN single point, 12 runs: from 10 s (75 atoms, 4 k-points) to 25 s (75 atoms, 2×2×2 k-mesh) on 16 vCPUs, summing to 2.9 min.", "r²SCAN DFPT permittivity and Born charges with their ground state (15 atoms, 4×4×4 k-mesh, further k-points of its own for the field's response): 15 s on 16 vCPUs (AMD EPYC).", "phono3py and FourPhonon, phonon Boltzmann transport with three-phonon scattering and randomly sampled four-phonon processes, after a fit of force constants to given forces (15 atoms, 729 three-phonon q-points): 1.9 min on 16 vCPUs (Intel Xeon).", "Together these used 2.1 vCPU-hours."]}}